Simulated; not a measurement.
{"formula": "BaAgZn2", "space_group": "Pmmn", "property": "electric field gradients and quadrupole couplings", "method": {"name": "r²SCAN", "program": "dft", "known_error": "In our tests on 74 crystals, 83 quadrupole couplings of various elements lay typically 10% from the measured ones, and within 25% four times in five, though small ones can be far off."}, "notes": ["The gradients are for atoms at rest. Vzz is the tensor's principal value of largest size. A coupling is the size of eQVzz/h, for the isotope's tabulated quadrupole moment Q (Stone, IAEA, INDC(NDS)-0833, 2021)."], "caution": "Some of these results are doubtful; see the notes after them.", "values": {"sites": {"Ba": {"Vzz_1e21_V_per_m2": 5.42, "asymmetry": 0.98, "isotope": "137Ba", "quadrupole_coupling_size_MHz": 31.0, "highest_NQR_line_MHz": 17.8}, "Ag": {"Vzz_1e21_V_per_m2": 7.54, "asymmetry": 0.12}, "Zn": {"Vzz_1e21_V_per_m2": 5.73, "asymmetry": 0.45, "Vzz_axis": "at 70° to its shortest bond (to Zn)", "isotope": "67Zn", "quadrupole_coupling_size_MHz": 16.9, "highest_NQR_line_MHz": 4.88}}}, "structure": {"origin_choice": 2, "cell": {"a": 4.44, "b": 7.415, "c": 6.211}, "sites": [["Ba", "2a", 0.25, 0.25, 0.0982], ["Ag", "2b", 0.25, 0.75, 0.3669], ["Zn", "4e", 0.25, 0.0505, 0.6012]], "relaxed_in": "r²SCAN", "starting_structure": "a calculated one from the Alexandria database"}, "ground_state": {"method": "r²SCAN", "program": "dft", "energy_above_hull_meV_per_atom": 70, "magnetic_order": "none"}, "notes_on_the_results": {"notes": ["At Ba and Ag, a coarser mesh of k-points may change the gradient by up to a quarter, or by 0.04 × 10²¹ V/m² where it is small.", "Where the asymmetry is near 1, Vzz's sign and axis say little."]}, "run_times": {"this_property": ["r²SCAN single point with electric field gradients, 2 runs (8 atoms): 16 s (840 k-points) and 21 s (1,872 k-points) on 16 vCPUs (Intel Xeon)."]}}